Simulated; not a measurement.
{"formula": "Na3CeSn2S6", "space_group": "C2/m", "property": "Mössbauer parameters", "of": {"nucleus": "119Sn"}, "method": {"name": "r²SCAN", "program": "dft", "known_error": "In our tests its isomer shifts missed 27 measured ones by 0.12 mm/s on average, and its splittings were typically a quarter off, and too large for tin(II)."}, "notes": ["The parameters are for atoms at rest. Velocities are for the γ ray of 23.87 keV. The splitting has the sign of eQVzz, for the excited level's tabulated quadrupole moment Q of −132 mb (Stone, IAEA, INDC(NDS)-0833, 2021).", "The hyperfine field rests on the calculated magnetic order, leaves out its orbital and dipolar parts, and isn't given as a value. At Sb in Pd₂MnSb it was 15% too large (Phys. Rev. C 13, OSTI 7362589).", "The isomer shift is against CaSnO₃ or SnO₂, from the density at the nucleus by a straight line that is fitted to the measured shifts of 27 sites. How well it ranks similar crystals hasn't been tested.", "Spin–orbit coupling is left out, which can move the gradients at and beside Ce and Sn. In our tests it moved some heavy elements' by next to nothing, and Bi's in Bi₂Se₃ by over half.", "The gradients are those of the magnetic state, whose order, uneven filling of the orbitals or slight distortion can give a site a gradient or an asymmetry that the structure's symmetry forbids.", "The remaining notes are on the crystal's structure and ground state.", "r²SCAN leaves the 4f electron of trivalent Ce at the Fermi level, which can make an insulator a metal. A partly filled 4f shell has several states in r²SCAN, and a calculation can end in one that is up to 0.1 eV per atom above the lowest."], "caution": "The crystal's structure or ground state is in some doubt; see the notes after the results.", "structure": {"cell": {"a": 6.986, "b": 12.094, "c": 6.982, "beta": 109.44}, "sites": [["Na", "2a", 0, 0, 0], ["Na", "4g", 0, 0.3292, 0], ["Ce", "2d", 0, 0.5, 0.5], ["Sn", "4h", 0, 0.166, 0.5], ["S", "4i", 0.2455, 0, 0.7295], ["S", "8j", 0.2416, 0.3345, 0.7291]], "relaxed_in": "r²SCAN", "starting_structure": "a calculated one from the Alexandria database"}, "values": {"sites": {"Sn": {"isomer_shift_mm_per_s": 3.16, "quadrupole_splitting_mm_per_s": -0.05, "Vzz_1e21_V_per_m2": 0.61, "asymmetry": 0.11, "Vzz_axis": "at 53° to its shortest bond (to S)", "contact_hyperfine_field_T": null}}}, "ground_state": {"method": "r²SCAN", "program": "dft", "energy_above_hull_meV_per_atom": 69, "magnetic_order": "ferromagnetic", "kind_of_order_is_decided_in_this_method": false}, "notes_on_the_results": {"notes": ["At Sn the calculation gives a contact hyperfine field of +97.8 T, counted as positive along the crystal's net spin moment.", "By Löwdin's projections, Sn's valence shell holds 1.69 s and 1.72 p electrons, of which the p orbital along the axis of Vzz holds 0.58 electrons, and the two across it 0.57 each on average. These counts move charge from anions to cations, so they compare only between sites with like neighbours, and to about 0.03 electron. In our tests an imbalance of under 0.2 electron followed the gradient poorly. In a few test crystals an s electron was worth about +3.6 mm/s of shift, and a p electron −0.4.", "The remaining notes are on the crystal's structure and ground state.", "The magnetic order is undecided, since the lowest states are too close to rank with confidence. DFT often gives a metal weak moments that the real one lacks, so this one's may not be real."]}, "run_times": {"this_property": ["r²SCAN single point with electric field gradients, 2 runs (12 atoms, spin-polarised): 98 s (288 k-points) and 2.5 min (9×9×9 k-mesh) on 16 vCPUs (Intel Xeon).", "r²SCAN single point (12 atoms, 288 k-points, spin-polarised): 89 s on 16 vCPUs (Intel Xeon).", "Together these used 90 vCPU-minutes."]}}